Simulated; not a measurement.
{"formula": "InAlN2", "space_group": "I-42d", "property": "point defect", "of": {"defect": "Sn on In's site"}, "method": {"name": "HSE06 supercell at one k-point, with the atoms held where r²SCAN left them after a search in PBEsol, and corrected for its size", "program": "VASP 6.6.1, with our DFT code for the band gap and the permittivities, and pydefect 0.10.1 for the correction", "known_error": "Twenty donors' levels were 0.13 eV from measured ones on average, but the eight deeper than 0.1 eV were 0.3 off and the worst 1.2."}, "notes": ["Charges from +1 to −1 were calculated, in a supercell of 80 atoms whose images lie 10.3 Å apart. There, at one mean-value k-point, away from Γ, VASP relaxed seven defect structures with PBEsol, and then, with r²SCAN, the best at each charge that the defect held. A relaxation stops, often at its first step in the second functional, once it is predicted to gain under 4 meV more in the first or 8 meV in the second, and that gain is counted. One that runs out of steps may have up to 50 meV left. The size correction (after Kumagai and Oba) uses a static permittivity of 10.1 to 10.4 by axis.", "Only the nearest neighbours are listed, so longer bonds may be left out.", "The remaining notes are on the crystal's structure and ground state.", "The gap in r²SCAN is typically 20 to 30% too narrow, by our tests."], "caution": "Some of these results are doubtful; see the notes after them.", "values": {"host_band_gap_eV": 2.54, "stable_charges": [1, 0], "transition_levels": [{"charges": "+1/0", "above_valence_band_eV": 2.51, "below_conduction_band_eV": 0.03, "kind": "shallow donor"}]}, "structure": {"cell": {"a": 4.707, "c": 9.184}, "sites": [["In", "4a", 0, 0, 0], ["Al", "4b", 0, 0, 0.5], ["N", "8d", 0.2985, 0.25, 0.125]], "relaxed_in": "r²SCAN", "starting_structure": "a calculated one from the Alexandria database"}, "ground_state": {"method": "r²SCAN", "program": "our DFT code", "energy_above_hull_meV_per_atom": 35, "magnetic_order": "none"}, "notes_on_the_results": {"notes": ["VASP then ran HSE06 on two of the defect's structures and on the perfect cell, with the atoms held. Those are the states that were stable in r²SCAN or might become so, and the hybrid hasn't tested any other charge. The valence-band top is the perfect cell's highest level, moved by r²SCAN's step from its k-point to the true top, and the gap of 2.5 eV is HSE06's by our DFT code.", "As the Fermi level rises through the gap, the defect's charge goes from +1 to 0. (+1/0) is shallow: no deeper state of its electron was found, and a hydrogen-like model with a calculated band mass of 0.21 free-electron masses binds it by roughly 0.028 eV. No negative state was found to be stable in the gap.", "Counting from the valence-band top, the study from r²SCAN's energies, in the same gap, has (+1/0) shallow, about 0.028 eV from the conduction-band bottom by a hydrogen-like model.", "At a charge of +1, it has 4 N at 2.10 Å, where In had 4 N at 2.16 Å.", "In HSE06 some of the charge is in a band at a charge of 0, so that state is left out.", "At a charge of −1 the extra electrons spread widely from each of the search's usual starting structures that settled in PBEsol, whose conduction band lies too low. So three distorted starting structures were relaxed again at a k-point where that band lies 0.96 eV higher. None gave a settled structure with those electrons localised in the gap. A DX centre isn't ruled out.", "These further numbers aren't settled. A state at a charge of 0 isn't counted, since some of the charge is in a band. If it is counted, then by HSE06's own states, at +1 and 0, (+1/0) lies 0.43 eV inside the conduction band. The energy of so spread an electron depends on the cell. At its one k-point, the perfect crystal's lowest empty level lies 0.80 eV above the conduction-band bottom, and the electron gains up to 0.13 eV by exchange with itself.", "A shallow level's depth isn't the hybrid's own, since the model takes its mass and permittivity from the study in r²SCAN. HSE06 often makes so wide a gap too narrow, by a few tenths of an eV or, in the widest, by over 2 eV, so levels may lie further from one edge or both than is given, and one just inside the true gap may be missed.", "The remaining notes are on the crystal's structure and ground state.", "Another structure of this formula, one from the Materials Project in space group Pna2_1, lies 22 meV per atom below the crystal."]}, "run_times": {"this_property": ["Our DFT code, r²SCAN single point (8 atoms, 5×5×5 k-mesh): 5 s on 4 vCPUs (AMD EPYC).", "Our DFT code, HSE06 single point (8 atoms, 5×5×5 k-mesh): 16 s on 16 vCPUs (AMD EPYC).", "Our DFT code, r²SCAN single point with band energies (8 atoms, 6×6×6 k-mesh, bands at 4 k-points): 7 s on 4 vCPUs (AMD EPYC).", "Our DFT code, r²SCAN DFPT Γ-point phonons, permittivity and Born charges with their ground state (8 atoms, 128 k-points, further k-points of its own for the field's response): 21 s on 16 vCPUs (AMD EPYC).", "pydefect, finite-size charge corrections, 7 runs: 2 to 3 s each on 4 vCPUs (AMD EPYC), summing to 15 s.", "Its runs, timed or not, include those on the perfect crystal, and the semilocal search for the defect's structures."]}}